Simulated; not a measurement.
{"fragment": "O2", "formula": "O2", "covered_by": "Cl*, 6 in the cell, or 5.6 a nm²", "face": "Rh(211)", "about": "Part of a network of reactions for the thermal atomic layer deposition of Rh on itself. The slab was cut from the crystal at rev-vdW-DF2's lattice (a = 3.811 Å), and is 8.4 Å thick, with its lowest 50% of atoms held. It has (111) terraces three atoms wide, between (100) steps. In rev-vdW-DF2's tests of this slab with Cl, CO and an adatom, a finer k-mesh than the energies' moved an energy of adsorption by up to 0.02 eV (1.3%), a wider cell (where the site was the same) by 0.006 eV (0.4%), and more held layers by 0.03 eV (1.7%), where the percentages are of those energies' mean size. The clean slab has no moment in rev-vdW-DF2, but r²SCAN+rVV10 has a magnetic state that is 2 meV an atom lower, which isn't used.", "method": "Plane-wave PAW DFT in our DFT code. rev-vdW-DF2 made the structures and vibrations, from starts that learned potentials proposed, and r²SCAN+rVV10, optB88-vdW and RPBE are single points on those structures. optB88-vdW is close kin to rev-vdW-DF2, so their agreement shows little. RPBE has no dispersion, so it binds large fragments too weakly, to the slab and to each other. A star marks what is adsorbed. Energies are electronic, with no zero-point energy unless they say so. PET-MAD ran with D3 dispersion. The slab is Rh72, with its lowest 36 atoms held, in a cell of 1.07 nm² by 22.5 Å, with a dipole correction. Its k-mesh is 2×2 shifted for structures and 3×3 for energies, which are extrapolated from a Gaussian smearing of 0.2 eV. Each energy had a search for lower electronic states. rev-vdW-DF2's also tested for a magnet, and the other methods have spin only where it found one. In a bond or a structure the slab's atoms are marked (s) and the layer's (l), and z is from the slab's highest atom under the layer alone. Atoms count as bonded within 1.22 times the sum of their covalent radii plus 0.1 Å, and hollows of different stacking aren't told apart. Wavenumbers are with the slab held still, so by the reduced mass the stretch of a bond to one of its atoms is too low, by up to about half where that atom is much the lighter. The layer is held still too, so the stretch of a heavy atom's bond to one of its light atoms can be several times too low. The layer's copies are spectators, and whatever the equation names is added to them. Every structure has that same count, which stay whole on the slab but are arranged anew, and its energy is taken against the layer alone, as its own search arranged it, which needn't be the lowest way. What is added can squeeze the spectators into the rest of a small cell, which can cost more than on a wide face at this coverage. Only a metal atom that is added, bare or in a complex, may bond to spectators, and not if one of its ligands is their like. Any other bond to one counts as another species, and so as another step. Whether such a layer would form, or last at a process's temperature, isn't tested here.", "the_layer_alone_in_rev-vdW-DF2": {"copies_by_their_bonds": {"Cl to 3 Rh": 3, "Cl to 2 Rh": 3}}, "known_errors": ["Against 9 binding energies of H, O and small molecules on Ru, Rh and Ir, derived from measurements, the mean absolute error was 0.33 eV (29% of the mean size) in rev-vdW-DF2, 0.49 (43%) in r²SCAN+rVV10, 0.33 (29%) in optB88-vdW and 0.29 (25%) in RPBE. In rev-vdW-DF2, all of them were too strong. RPBE's error is mostly that of NH₃ and two alkanes, which it binds too weakly or not at all. In rev-vdW-DF2, 7 differences between them of over 0.2 eV (0.61 on average) were 25% off, and 100% had the right sign. So rev-vdW-DF2 missed our pass mark (0.2 eV and 25%, with differences under 50% off and 85% right in sign). Trends between faces are barely tested. No measured case had a halogen, a precursor or a large ligand, or was on Mo or a compound.", "That check is of clean faces. Among spectators only two values were checked, water's binding among O on Ru and CO's barrier to burning among O on Rh (with 0.44 of a layer, against the measured 0.5), and the mean absolute error was 0.18 eV (20% of the mean size) in rev-vdW-DF2, 0.33 (37%) in r²SCAN+rVV10, 0.18 (21%) in optB88-vdW and 0.27 (30%) in RPBE. These are too few for a pass.", "A lower arrangement may exist. A fragment that is no step's reactant has seldom had such a start.", "Of 161 random states and tops on covered faces, a search twice as long from another seed found one lower by over 0.1 eV for 29 (18%), by 1.12 eV at most, and only a higher one for 25. It found one for 1 of the 2 that had none.", "In 14 random cases with no spin in the narrower cells, VASP's r²SCAN+rVV10 gave the saddles' heights over their two ends within 0.008 eV of this program's on average (1.0% of their mean size), and 0.04 eV at worst."], "search": "The learned potential PET-MAD relaxed 56 starts, and then 48 changes to the lowest. The starts brought the free molecule down onto the layer or into a hole in it, or took its poses from the clean face, so a lower form may lie behind a barrier. Some were set aside, as it broke up (1 start). Another learned potential relaxed the lowest again. DFT relaxed 5 of the proposed structures.", "reaction": "O2(g) → O2*", "its_energy_eV": {"covered": {"rev-vdW-DF2": -1.08, "r²SCAN+rVV10": -1.11, "optB88-vdW": -1.08, "RPBE": -0.1, "range": "1.01 eV, 120% of their mean size (0.03 eV without RPBE)", "signs": "agree"}, "clean": {"rev-vdW-DF2": -2.22, "r²SCAN+rVV10": -2.15, "optB88-vdW": -2.24, "RPBE": -1.64}}, "rise_from_the_clean_face_eV": {"rev-vdW-DF2": 1.13, "r²SCAN+rVV10": 1.04, "optB88-vdW": 1.16, "RPBE": 1.53, "range": "0.49 eV, 40% of their mean size (0.12 eV without RPBE)", "signs": "agree"}, "in_rev-vdW-DF2": {"bonded": "O to 1 Rh; O to 2 Rh", "bonded_on_the_clean_face": "O to 1 Rh (×2)", "bonds_to_the_slab_Å": {"O1–Rh(s)": [1.98], "O2–Rh(s)": [2.08, 2.13]}, "own_bonds_Å": {"O1–O2": 1.4}, "bader_charge_e": -0.69, "bader_charges_e": {"O1": -0.33, "O2": -0.36}, "work_function_eV": {"the_layer_alone": 5.68, "with_it": 5.86}, "wavenumbers_cm-1": "165 224 299 392 480 778", "to_the_nearest_spectators_Å": ["O1–Cl(l) 3.02", "O2–Cl(l) 3.54", "O1–Cl(l) 3.65"], "structure_Å": "O1 0.00 0.00 1.66; O2 -1.31 0.24 1.22; Rh(s) 1.12 0.31 0.05; Rh(s) -1.34 -0.58 -0.75; Rh(s) -1.02 1.91 0.01; Cl(l) 3.00 0.31 1.56; Cl(l) -4.39 1.98 1.22; Cl(l) 1.87 -3.10 1.23"}, "doubts": ["Some of these results are doubtful; see the notes after them."], "notes_on_the_results": {"doubts": ["In rev-vdW-DF2 4 of 5 starts of O2* didn't stay as they were. The lowest of those became 2 O*, 1.46 eV below the given state, which may be short-lived.", "In rev-vdW-DF2 1 of 4 starts of O2* on the clean face didn't stay as they were. The lowest of those became 2 O*, 1.84 eV below the given state, which may be short-lived.", "On PET-MAD 7 of 40 starts of O2* on the clean face broke up, so it may split as it lands. Its state is only the lowest that stayed whole."]}, "run_times": ["a search for a fragment's layers with the learned potential PET-MAD (90 atoms): 3,252 s on 16 vCPUs (AMD EPYC).", "anneals by molecular dynamics, and relaxations with a learned potential, and not DFT (78 atoms): 102 s on one shared H100.", "relaxations with a learned potential, and not DFT, 2 runs (78 to 80 atoms): 1 to 2 s each on one shared H100.", "rev-vdW-DF2 relaxation of a slab in our DFT code, 9 runs (78 to 80 atoms): 85 to 265 s each on 16 vCPUs (AMD EPYC, Intel Xeon).", "rev-vdW-DF2 single point on a slab in our DFT code, with a search for lower electronic states, 4 runs (78 to 80 atoms): 28 to 668 s each on 16 vCPUs (AMD EPYC, Intel Xeon).", "a search for a fragment's poses with the learned potential PET-MAD (74 atoms): 314 s on 16 vCPUs (Intel Xeon).", "a search for a fragment's poses among spectators with the learned potential PET-MAD (80 atoms): 358 s on 16 vCPUs (AMD EPYC).", "r²SCAN+rVV10 single point on a slab in our DFT code, with a search for lower electronic states, 2 runs (78 to 80 atoms): 156 to 324 s each on 16 vCPUs (AMD EPYC, Intel Xeon).", "optB88-vdW single point on a slab in our DFT code, with a search for lower electronic states, 2 runs (78 to 80 atoms): 44 to 45 s each on 16 vCPUs (AMD EPYC).", "RPBE single point on a slab in our DFT code, with a search for lower electronic states, 2 runs (78 to 80 atoms): 43 to 46 s each on 16 vCPUs (AMD EPYC).", "rev-vdW-DF2 force constants of an adsorbate by finite differences in our DFT code (80 atoms): 186 s on 16 vCPUs (AMD EPYC)."]}